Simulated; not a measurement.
{"formula": "SrLaAgTe3", "space_group": "C2/m", "property": "band gap", "method": {"name": "HSE06, without phonons or spin–orbit coupling, but for the values that name the coupling", "program": "dft", "known_error": "In our tests on 80 compounds of Cu or Ag, HSE06 missed the measured gap by 0.35 eV on average, and was usually too narrow."}, "notes": ["The change that spin–orbit coupling makes to the gap is from HSE06 made self-consistent with it.", "Coordinates of k are in the reciprocal axes of the conventional cell."], "structure": {"cell": {"a": 20.194, "b": 4.503, "c": 9.071, "beta": 103.37}, "sites": [["Ag", "4i", 0.0376, 0, 0.711], ["Sr", "4i", 0.3757, 0, 0.9316], ["La", "4i", 0.3363, 0, 0.4093], ["Te", "2a", 0, 0, 0], ["Te", "2d", 0, 0.5, 0.5], ["Te", "4i", 0.1716, 0, 0.3461], ["Te", "4i", 0.1802, 0, 0.8455]], "relaxed_in": "r²SCAN+rVV10", "starting_structure": "a calculated one from the Open Quantum Materials Database"}, "values": {"band_gap_eV": 1.24, "gap_type": "indirect", "valence_top_at": "Γ", "conduction_bottom_at": "zone-boundary point k = (1, 0, 0)", "least_direct_gap_eV": 1.3, "least_direct_gap_at": "zone-boundary point k = (1, 0, 0)", "band_gap_with_spin_orbit_eV": 1.07, "least_direct_gap_with_spin_orbit_eV": 1.22}, "ground_state": {"method": "r²SCAN+rVV10", "program": "dft", "energy_above_hull_meV_per_atom": 62, "band_gap_eV": 0.92, "band_gap_with_spin_orbit_eV": 0.81, "magnetic_order": "none"}, "run_times": {"this_property": ["HSE06 single point with band energies, 2 runs (12 atoms): 11 s (10 k-points, bands at 1 k-point) and 36 s (36 k-points, bands at 4 k-points) on 16 vCPUs (Intel Xeon).", "HSE06 single point (12 atoms, 36 k-points): 25 s on 16 vCPUs (Intel Xeon).", "HSE06+SOC single point with band energies (12 atoms, 10 k-points, bands at 1 k-point): 60 s on 32 vCPUs (Intel Xeon).", "Together these used 51 vCPU-minutes."]}}